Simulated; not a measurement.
{"material": "amorphous Si₀.₇Y₀.₃O₁.₈₅ on GaN", "family": "amorphous insulators on GaN and silicon carbide", "design": {"channel": "GaN", "host": "Si", "guest": "Y", "share": 0.3, "nitrogen": 0}, "what": "one periodic stack of amorphous Si₀.₇Y₀.₃O₁.₈₅ and GaN(0001), with two interfaces", "formula": "Ga120Y12H18N120O83Si28", "method": "Quenched from the melt with the learned potential PET-MAD, and partly relaxed in r²SCAN with the channel's inner planes held. The barriers use this stack's line-up, HSE06 edges for the channel, and dielectric-dependent PBE0 edges for the vibrating glass. The channel is two mirrored halves, whose backs are capped with hydrogen and face each other across a gap.", "check_against_measurements": {"summary": "Barriers for holes were compared with 18 photoemission values from three groups, mostly of simple oxides on GaN. A change of insulator within one group's values was 0.63 eV off, against 1.03 eV for predicting no change, but among the metal oxides alone it was hardly better than predicting no change. Barriers for electrons failed the same check (1.6 eV off, no better than no change), and oxynitrides, the interface's own dipole and the other properties are unchecked.", "properties": {"barrier for holes": {"bar": "missed, with an error in a change of 0.63 eV, where 0.5 was allowed and predicting no change gives 1.03", "least_change_taken_as_resolved": "0.65 eV"}}, "failed": {"barrier for electrons": "an error in a change of 1.63 eV, against a bar of 0.50 and 1.60 for predicting no change"}}, "caveats": ["The hybrid's gaps of these glasses can miss those of real films by about 2 eV either way. Silica's is 9.9 eV against a measured 8.9 (Afanas'ev and Stesmans, 2000), and MgO's barriers on GaN are 2.3 eV for holes and 0.1 for electrons, against a measured 1.2 and 2.8 (Supardan and colleagues, 2019)."], "caution": "Some of these results are doubtful; see the notes after them.", "against_photoemission": "This very pair wasn't compared. In the check's SiO₂ on GaN, the barrier for holes is within 0.1 eV of the median of 2 series of measurements (whose values span 1.2 eV). This design may miss by another amount.", "quench_ps": 13.8, "barriers_ev": {"electrons": 2.969, "holes": 1.687}, "r2scan_gap_at_one_k_point_ev": 2.405, "largest_force_left_ev_angstrom": 0.16, "structure_from_learned_potential": {"lattice_angstrom": [[9.567, 5.524, 0.0], [-9.567, 5.524, 0.0], [0.0, 0.0, 45.924]], "sites_fractional": [["Ga", 0.0024, 0.5042, 0.6084], ["Ga", 0.1751, 0.8336, 0.6107], ["Ga", 0.0017, 0.0026, 0.6128], ["Ga", 0.1696, 0.3352, 0.6052], ["Ga", 0.3375, 0.6631, 0.6096], ["Ga", 0.3294, 0.167, 0.6135], ["Ga", 0.5045, 0.5009, 0.6091], ["Ga", 0.6701, 0.8334, 0.6115], ["Ga", 0.504, 0.0015, 0.6115], ["Ga", 0.6713, 0.3363, 0.6122], ["Ga", 0.8376, 0.6675, 0.6108], ["Ga", 0.8339, 0.1639, 0.6098], ["N", 0.1724, 0.6701, 0.5956], ["N", 0.336, 0.0032, 0.5983], ["N", 0.1652, 0.1668, 0.5964], ["N", 0.3363, 0.4981, 0.595], ["N", 0.502, 0.8332, 0.5976], ["N", 0.5003, 0.329, 0.5983], ["N", 0.672, 0.6692, 0.5966], ["N", 0.8358, 0.9998, 0.5959], ["N", 0.6689, 0.169, 0.5977], ["N", 0.8341, 0.4995, 0.5958], ["N", 0.0082, 0.8371, 0.5991], ["N", 0.0011, 0.3339, 0.5971], ["Ga", 0.1677, 0.6679, 0.5537], ["Ga", 0.3337, 0.0006, 0.555], ["Ga", 0.1662, 0.1651, 0.554], ["Ga", 0.3345, 0.5007, 0.5529], ["Ga", 0.501, 0.8338, 0.5547], ["Ga", 0.4999, 0.3319, 0.5551], ["Ga", 0.668, 0.6679, 0.5543], ["Ga", 0.8337, 0.9995, 0.5543], ["Ga", 0.6667, 0.1673, 0.5547], ["Ga", 0.8325, 0.4997, 0.554], ["Ga", 0.0011, 0.8341, 0.5552], ["Ga", 0.9991, 0.333, 0.5536], ["N", 0.0, 0.5, 0.5405], ["N", 0.1667, 0.8333, 0.5405], ["N", 0.0, 0.0, 0.5405], ["N", 0.1667, 0.3333, 0.5405], ["N", 0.3333, 0.6667, 0.5405], ["N", 0.3333, 0.1667, 0.5405], ["N", 0.5, 0.5, 0.5405], ["N", 0.6667, 0.8333, 0.5405], ["N", 0.5, 0.0, 0.5405], ["N", 0.6667, 0.3333, 0.5405], ["N", 0.8333, 0.6667, 0.5405], ["N", 0.8333, 0.1667, 0.5405], ["Ga", 0.0, 0.5, 0.4978], ["Ga", 0.1667, 0.8333, 0.4978], ["Ga", 0.0, 0.0, 0.4978], ["Ga", 0.1667, 0.3333, 0.4978], ["Ga", 0.3333, 0.6667, 0.4978], ["Ga", 0.3333, 0.1667, 0.4978], ["Ga", 0.5, 0.5, 0.4978], ["Ga", 0.6667, 0.8333, 0.4978], ["Ga", 0.5, 0.0, 0.4978], ["Ga", 0.6667, 0.3333, 0.4978], ["Ga", 0.8333, 0.6667, 0.4978], ["Ga", 0.8333, 0.1667, 0.4978], ["N", 0.1667, 0.6667, 0.4839], ["N", 0.3333, 1.0, 0.4839], ["N", 0.1667, 0.1667, 0.4839], ["N", 0.3333, 0.5, 0.4839], ["N", 0.5, 0.8333, 0.4839], ["N", 0.5, 0.3333, 0.4839], ["N", 0.6667, 0.6667, 0.4839], ["N", 0.8333, 1.0, 0.4839], ["N", 0.6667, 0.1667, 0.4839], ["N", 0.8333, 0.5, 0.4839], ["N", 0.0, 0.8333, 0.4839], ["N", 1.0, 0.3333, 0.4839], ["Ga", 0.1667, 0.6667, 0.4413], ["Ga", 0.3333, 1.0, 0.4413], ["Ga", 0.1667, 0.1667, 0.4413], ["Ga", 0.3333, 0.5, 0.4413], ["Ga", 0.5, 0.8333, 0.4413], ["Ga", 0.5, 0.3333, 0.4413], ["Ga", 0.6667, 0.6667, 0.4413], ["Ga", 0.8333, 1.0, 0.4413], ["Ga", 0.6667, 0.1667, 0.4413], ["Ga", 0.8333, 0.5, 0.4413], ["Ga", 0.0, 0.8333, 0.4413], ["Ga", 1.0, 0.3333, 0.4413], ["N", 0.0, 0.5, 0.4274], ["N", 0.1667, 0.8333, 0.4274], ["N", 0.0, 0.0, 0.4274], ["N", 0.1667, 0.3333, 0.4274], ["N", 0.3333, 0.6667, 0.4274], ["N", 0.3333, 0.1667, 0.4274], ["N", 0.5, 0.5, 0.4274], ["N", 0.6667, 0.8333, 0.4274], ["N", 0.5, 0.0, 0.4274], ["N", 0.6667, 0.3333, 0.4274], ["N", 0.8333, 0.6667, 0.4274], ["N", 0.8333, 0.1667, 0.4274], ["Ga", 0.0, 0.5, 0.3847], ["Ga", 0.1667, 0.8333, 0.3847], ["Ga", 0.0, 0.0, 0.3847], ["Ga", 0.1667, 0.3333, 0.3847], ["Ga", 0.3333, 0.6667, 0.3847], ["Ga", 0.3333, 0.1667, 0.3847], ["Ga", 0.5, 0.5, 0.3847], ["Ga", 0.6667, 0.8333, 0.3847], ["Ga", 0.5, 0.0, 0.3847], ["Ga", 0.6667, 0.3333, 0.3847], ["Ga", 0.8333, 0.6667, 0.3847], ["Ga", 0.8333, 0.1667, 0.3847], ["N", 0.1667, 0.6667, 0.3708], ["N", 0.3333, 1.0, 0.3708], ["N", 0.1667, 0.1667, 0.3708], ["N", 0.3333, 0.5, 0.3708], ["N", 0.5, 0.8333, 0.3708], ["N", 0.5, 0.3333, 0.3708], ["N", 0.6667, 0.6667, 0.3708], ["N", 0.8333, 1.0, 0.3708], ["N", 0.6667, 0.1667, 0.3708], ["N", 0.8333, 0.5, 0.3708], ["N", 0.0, 0.8333, 0.3708], ["N", 1.0, 0.3333, 0.3708], ["H", 0.3333, 1.0, 0.3486], ["H", 0.1667, 0.1667, 0.3486], ["H", 0.3333, 0.5, 0.3486], ["H", 0.5, 0.8333, 0.3486], ["H", 0.6667, 0.6667, 0.3486], ["H", 0.6667, 0.1667, 0.3486], ["H", 0.8333, 0.5, 0.3486], ["H", 0.0, 0.8333, 0.3486], ["H", 1.0, 0.3333, 0.3486], ["Ga", 0.002, 0.4998, 0.9978], ["Ga", 0.1629, 0.8302, 0.9966], ["Ga", 0.0041, 0.0028, 0.0006], ["Ga", 0.1666, 0.3341, 0.9966], ["Ga", 0.3426, 0.6647, 0.0017], ["Ga", 0.3335, 0.1694, 0.002], ["Ga", 0.502, 0.5003, 0.002], ["Ga", 0.672, 0.8355, 0.0029], ["Ga", 0.4888, 0.9889, 0.0029], ["Ga", 0.666, 0.331, 0.0012], ["Ga", 0.8313, 0.6648, 0.9985], ["Ga", 0.8352, 0.1634, 0.999], ["N", 0.1711, 0.6677, 0.0118], ["N", 0.3245, 0.9971, 0.014], ["N", 0.1679, 0.1707, 0.0139], ["N", 0.3326, 0.4949, 0.0143], ["N", 0.5051, 0.8339, 0.0164], ["N", 0.5017, 0.3319, 0.0157], ["N", 0.669, 0.6662, 0.0146], ["N", 0.8392, 0.0044, 0.0155], ["N", 0.664, 0.1603, 0.0122], ["N", 0.8342, 0.4979, 0.0132], ["N", 0.9997, 0.8321, 0.0129], ["N", 0.9977, 0.3333, 0.0126], ["Ga", 0.167, 0.6672, 0.0555], ["Ga", 0.3308, 0.9991, 0.0567], ["Ga", 0.1665, 0.1679, 0.0563], ["Ga", 0.3325, 0.4984, 0.0566], ["Ga", 0.5009, 0.8332, 0.0579], ["Ga", 0.5003, 0.3331, 0.0574], ["Ga", 0.6676, 0.6664, 0.0569], ["Ga", 0.8347, 0.0013, 0.0572], ["Ga", 0.6672, 0.166, 0.0562], ["Ga", 0.834, 0.5002, 0.056], ["Ga", 0.0002, 0.8332, 0.0558], ["Ga", 0.0001, 0.3336, 0.0555], ["N", 0.0, 0.5, 0.0705], ["N", 0.1667, 0.8333, 0.0705], ["N", 0.0, 0.0, 0.0705], ["N", 0.1667, 0.3333, 0.0705], ["N", 0.3333, 0.6667, 0.0705], ["N", 0.3333, 0.1667, 0.0705], ["N", 0.5, 0.5, 0.0705], ["N", 0.6667, 0.8333, 0.0705], ["N", 0.5, 0.0, 0.0705], ["N", 0.6667, 0.3333, 0.0705], ["N", 0.8333, 0.6667, 0.0705], ["N", 0.8333, 0.1667, 0.0705], ["Ga", 0.0, 0.5, 0.1131], ["Ga", 0.1667, 0.8333, 0.1131], ["Ga", 0.0, 0.0, 0.1131], ["Ga", 0.1667, 0.3333, 0.1131], ["Ga", 0.3333, 0.6667, 0.1131], ["Ga", 0.3333, 0.1667, 0.1131], ["Ga", 0.5, 0.5, 0.1131], ["Ga", 0.6667, 0.8333, 0.1131], ["Ga", 0.5, 0.0, 0.1131], ["Ga", 0.6667, 0.3333, 0.1131], ["Ga", 0.8333, 0.6667, 0.1131], ["Ga", 0.8333, 0.1667, 0.1131], ["N", 0.1667, 0.6667, 0.127], ["N", 0.3333, 1.0, 0.127], ["N", 0.1667, 0.1667, 0.127], ["N", 0.3333, 0.5, 0.127], ["N", 0.5, 0.8333, 0.127], ["N", 0.5, 0.3333, 0.127], ["N", 0.6667, 0.6667, 0.127], ["N", 0.8333, 1.0, 0.127], ["N", 0.6667, 0.1667, 0.127], ["N", 0.8333, 0.5, 0.127], ["N", 0.0, 0.8333, 0.127], ["N", 1.0, 0.3333, 0.127], ["Ga", 0.1667, 0.6667, 0.1697], ["Ga", 0.3333, 1.0, 0.1697], ["Ga", 0.1667, 0.1667, 0.1697], ["Ga", 0.3333, 0.5, 0.1697], ["Ga", 0.5, 0.8333, 0.1697], ["Ga", 0.5, 0.3333, 0.1697], ["Ga", 0.6667, 0.6667, 0.1697], ["Ga", 0.8333, 1.0, 0.1697], ["Ga", 0.6667, 0.1667, 0.1697], ["Ga", 0.8333, 0.5, 0.1697], ["Ga", 0.0, 0.8333, 0.1697], ["Ga", 1.0, 0.3333, 0.1697], ["N", 0.0, 0.5, 0.1836], ["N", 0.1667, 0.8333, 0.1836], ["N", 0.0, 0.0, 0.1836], ["N", 0.1667, 0.3333, 0.1836], ["N", 0.3333, 0.6667, 0.1836], ["N", 0.3333, 0.1667, 0.1836], ["N", 0.5, 0.5, 0.1836], ["N", 0.6667, 0.8333, 0.1836], ["N", 0.5, 0.0, 0.1836], ["N", 0.6667, 0.3333, 0.1836], ["N", 0.8333, 0.6667, 0.1836], ["N", 0.8333, 0.1667, 0.1836], ["Ga", 0.0, 0.5, 0.2262], ["Ga", 0.1667, 0.8333, 0.2262], ["Ga", 0.0, 0.0, 0.2262], ["Ga", 0.1667, 0.3333, 0.2262], ["Ga", 0.3333, 0.6667, 0.2262], ["Ga", 0.3333, 0.1667, 0.2262], ["Ga", 0.5, 0.5, 0.2262], ["Ga", 0.6667, 0.8333, 0.2262], ["Ga", 0.5, 0.0, 0.2262], ["Ga", 0.6667, 0.3333, 0.2262], ["Ga", 0.8333, 0.6667, 0.2262], ["Ga", 0.8333, 0.1667, 0.2262], ["N", 0.1667, 0.6667, 0.2402], ["N", 0.3333, 1.0, 0.2402], ["N", 0.1667, 0.1667, 0.2402], ["N", 0.3333, 0.5, 0.2402], ["N", 0.5, 0.8333, 0.2402], ["N", 0.5, 0.3333, 0.2402], ["N", 0.6667, 0.6667, 0.2402], ["N", 0.8333, 1.0, 0.2402], ["N", 0.6667, 0.1667, 0.2402], ["N", 0.8333, 0.5, 0.2402], ["N", 0.0, 0.8333, 0.2402], ["N", 1.0, 0.3333, 0.2402], ["H", 0.3333, 1.0, 0.2624], ["H", 0.1667, 0.1667, 0.2624], ["H", 0.3333, 0.5, 0.2624], ["H", 0.5, 0.8333, 0.2624], ["H", 0.6667, 0.6667, 0.2624], ["H", 0.6667, 0.1667, 0.2624], ["H", 0.8333, 0.5, 0.2624], ["H", 0.0, 0.8333, 0.2624], ["H", 1.0, 0.3333, 0.2624], ["O", 0.4948, 0.3324, 0.9159], ["O", 0.8279, 0.1314, 0.9571], ["O", 0.9792, 0.718, 0.7804], ["Y", 0.3763, 0.1369, 0.8053], ["Si", 0.1893, 0.9625, 0.8517], ["Y", 0.2158, 0.0317, 0.9244], ["O", 0.5815, 0.1487, 0.7849], ["O", 0.1554, 0.6024, 0.6966], ["Si", 0.464, 0.812, 0.7284], ["O", 0.0288, 0.5285, 0.6474], ["O", 0.3062, 0.7585, 0.8431], ["O", 0.6839, 0.6793, 0.8387], ["Si", 0.7936, 0.9301, 0.7269], ["Si", 0.8123, 0.2217, 0.8739], ["O", 0.3601, 0.0231, 0.8476], ["O", 0.8736, 0.4368, 0.7894], ["O", 0.7045, 0.3628, 0.6526], ["Si", 0.5339, 0.1059, 0.7515], ["O", 0.0978, 0.8052, 0.8374], ["O", 0.7157, 0.6526, 0.8951], ["O", 0.2548, 0.2563, 0.8894], ["O", 0.9643, 0.6289, 0.9091], ["O", 0.851, 0.6493, 0.6496], ["O", 0.3537, 0.6754, 0.7457], ["Si", 0.141, 0.6851, 0.8366], ["O", 0.0101, 0.5774, 0.7425], ["O", 0.0019, 0.5222, 0.9567], ["Si", 0.3384, 0.6075, 0.8974], ["Si", 0.8275, 0.0007, 0.6623], ["Si", 0.774, 0.5157, 0.6699], ["O", 0.5008, 0.5193, 0.6472], ["O", 0.9684, 0.0066, 0.6516], ["O", 0.4682, 0.9333, 0.7502], ["Y", 0.5996, 0.114, 0.9324], ["O", 0.1894, 0.4838, 0.8881], ["O", 0.2974, 0.7082, 0.9195], ["Si", 0.4092, 0.3852, 0.8947], ["Si", 0.656, 0.7403, 0.8093], ["Si", 0.1784, 0.6295, 0.6617], ["O", 0.7808, 0.2257, 0.8405], ["O", 0.5309, 0.4856, 0.9631], ["O", 0.1219, 0.807, 0.9546], ["Si", 0.1501, 0.4685, 0.7974], ["Y", 0.6385, 0.6157, 0.7372], ["Si", 0.2586, 0.2165, 0.6799], ["O", 0.3903, 0.4291, 0.7532], ["O", 0.3846, 0.3349, 0.8069], ["O", 0.2557, 0.9108, 0.7892], ["O", 0.8482, 0.6506, 0.959], ["O", 0.0089, 0.0276, 0.9602], ["O", 0.303, 0.6153, 0.648], ["O", 0.0319, 0.5654, 0.8581], ["O", 0.9763, 0.351, 0.7117], ["Y", 0.2383, 0.4444, 0.7245], ["Y", 0.7778, 0.2379, 0.6894], ["O", 0.4191, 0.6923, 0.9648], ["O", 0.4575, 0.5626, 0.7034], ["Si", 0.8561, 0.9976, 0.9479], ["O", 0.8648, 0.0343, 0.7551], ["O", 0.4122, 0.5195, 0.9122], ["O", 0.7778, 0.5157, 0.861], ["O", 0.8163, 0.0281, 0.6975], ["Y", 0.0994, 0.2154, 0.8497], ["Y", 0.84, 0.2364, 0.7971], ["O", 0.197, 0.1128, 0.7086], ["Si", 0.9224, 0.9885, 0.7848], ["Y", 0.4537, 0.9197, 0.8757], ["Y", 0.0465, 0.3666, 0.9225], ["Si", 0.4988, 0.4809, 0.6804], ["O", 0.174, 0.0774, 0.8326], ["O", 0.0708, 0.3607, 0.823], ["O", 0.2334, 0.8035, 0.6552], ["O", 0.6625, 0.5312, 0.6904], ["O", 0.3477, 0.007, 0.6959], ["O", 0.1438, 0.6153, 0.8042], ["Si", 0.4117, 0.4642, 0.7873], ["Y", 0.6376, 0.7429, 0.9217], ["O", 0.8557, 0.3699, 0.8937], ["O", 0.8307, 0.9497, 0.9153], ["O", 0.1952, 0.3182, 0.6817], ["O", 0.4195, 0.9347, 0.9646], ["O", 0.8308, 0.8107, 0.724], ["O", 0.5725, 0.8238, 0.8111], ["Si", 0.3822, 0.9168, 0.6742], ["O", 0.5549, 0.8968, 0.926], ["O", 0.5009, 0.0141, 0.6514], ["O", 0.1341, 0.9511, 0.8843], ["O", 0.8013, 0.8293, 0.7917], ["O", 0.6478, 0.1725, 0.7263], ["O", 0.8277, 0.1442, 0.6501], ["O", 0.937, 0.0958, 0.8097], ["O", 0.4745, 0.7264, 0.8811], ["Si", 0.67, 0.5756, 0.8648], ["O", 0.4272, 0.3144, 0.6862], ["O", 0.0659, 0.9872, 0.7773], ["O", 0.3937, 0.1244, 0.7471], ["O", 0.2558, 0.1343, 0.6499], ["O", 0.6244, 0.301, 0.9606], ["O", 0.7315, 0.8566, 0.965], ["Si", 0.2691, 0.0318, 0.7229], ["O", 0.572, 0.6029, 0.7874], ["Y", 0.3757, 0.7814, 0.7928], ["Si", 0.9825, 0.6539, 0.9442], ["Si", 0.0009, 0.5068, 0.7123], ["O", 0.1508, 0.351, 0.9583], ["O", 0.1052, 0.3974, 0.7662], ["Si", 0.8938, 0.5576, 0.7675], ["O", 0.6211, 0.8348, 0.7318], ["O", 0.5064, 0.4463, 0.8657], ["O", 0.3232, 0.5394, 0.8001], ["O", 0.3528, 0.1991, 0.9613], ["O", 0.8666, 0.4876, 0.6937], ["O", 0.156, 0.8862, 0.7375], ["O", 0.3986, 0.0224, 0.9118], ["Si", 0.5014, 0.3377, 0.9509], ["Si", 0.9052, 0.5279, 0.8803], ["O", 0.6895, 0.8641, 0.6506], ["Si", 0.4126, 0.8075, 0.9444], ["Si", 0.1097, 0.8667, 0.772], ["O", 0.948, 0.2086, 0.8829], ["O", 0.6662, 0.1065, 0.8887], ["O", 0.4319, 0.8301, 0.6947], ["O", 0.7499, 0.5233, 0.7526]]}, "structure_after_r2scan": {"lattice_angstrom": [[9.567, 5.524, 0.0], [-9.567, 5.524, 0.0], [0.0, 0.0, 45.924]], "sites_fractional": [["Ga", 0.0025, 0.5038, 0.6087], ["Ga", 0.1743, 0.8362, 0.6098], ["Ga", 0.0016, 0.0038, 0.6124], ["Ga", 0.1697, 0.3305, 0.6135], ["Ga", 0.3356, 0.6617, 0.6103], ["Ga", 0.3278, 0.1622, 0.6099], ["Ga", 0.5027, 0.5051, 0.6091], ["Ga", 0.6687, 0.833, 0.6119], ["Ga", 0.5038, 0.0022, 0.611], ["Ga", 0.6694, 0.3372, 0.612], ["Ga", 0.8358, 0.6678, 0.6105], ["Ga", 0.8354, 0.1675, 0.6091], ["N", 0.1716, 0.6706, 0.5958], ["N", 0.3372, 0.0007, 0.5964], ["N", 0.1639, 0.1664, 0.596], ["N", 0.3311, 0.4954, 0.5963], ["N", 0.501, 0.8329, 0.598], ["N", 0.4999, 0.3326, 0.5985], ["N", 0.6725, 0.6712, 0.596], ["N", 0.8344, 0.0005, 0.596], ["N", 0.6686, 0.1707, 0.5975], ["N", 0.8339, 0.5001, 0.5962], ["N", 0.006, 0.8368, 0.5988], ["N", 0.0049, 0.3357, 0.598], ["Ga", 0.1678, 0.6676, 0.5539], ["Ga", 0.3338, 1.0, 0.5541], ["Ga", 0.1653, 0.1669, 0.5544], ["Ga", 0.332, 0.4985, 0.5543], ["Ga", 0.5004, 0.8332, 0.555], ["Ga", 0.5001, 0.3332, 0.555], ["Ga", 0.6679, 0.6682, 0.5542], ["Ga", 0.8335, 0.9995, 0.5544], ["Ga", 0.6669, 0.1675, 0.5546], ["Ga", 0.833, 0.4999, 0.5541], ["Ga", 0.0008, 0.8345, 0.5551], ["Ga", 0.0018, 0.3334, 0.5549], ["N", 0.0, 0.5, 0.5405], ["N", 0.1667, 0.8333, 0.5405], ["N", 0.0, 0.0, 0.5405], ["N", 0.1667, 0.3333, 0.5405], ["N", 0.3333, 0.6667, 0.5405], ["N", 0.3333, 0.1667, 0.5405], ["N", 0.5, 0.5, 0.5405], ["N", 0.6667, 0.8333, 0.5405], ["N", 0.5, 0.0, 0.5405], ["N", 0.6667, 0.3333, 0.5405], ["N", 0.8333, 0.6667, 0.5405], ["N", 0.8333, 0.1667, 0.5405], ["Ga", 0.0, 0.5, 0.4978], ["Ga", 0.1667, 0.8333, 0.4978], ["Ga", 0.0, 0.0, 0.4978], ["Ga", 0.1667, 0.3333, 0.4978], ["Ga", 0.3333, 0.6667, 0.4978], ["Ga", 0.3333, 0.1667, 0.4978], ["Ga", 0.5, 0.5, 0.4978], ["Ga", 0.6667, 0.8333, 0.4978], ["Ga", 0.5, 0.0, 0.4978], ["Ga", 0.6667, 0.3333, 0.4978], ["Ga", 0.8333, 0.6667, 0.4978], ["Ga", 0.8333, 0.1667, 0.4978], ["N", 0.1667, 0.6667, 0.4839], ["N", 0.3333, 1.0, 0.4839], ["N", 0.1667, 0.1667, 0.4839], ["N", 0.3333, 0.5, 0.4839], ["N", 0.5, 0.8333, 0.4839], ["N", 0.5, 0.3333, 0.4839], ["N", 0.6667, 0.6667, 0.4839], ["N", 0.8333, 1.0, 0.4839], ["N", 0.6667, 0.1667, 0.4839], ["N", 0.8333, 0.5, 0.4839], ["N", 0.0, 0.8333, 0.4839], ["N", 1.0, 0.3333, 0.4839], ["Ga", 0.1667, 0.6667, 0.4413], ["Ga", 0.3333, 1.0, 0.4413], ["Ga", 0.1667, 0.1667, 0.4413], ["Ga", 0.3333, 0.5, 0.4413], ["Ga", 0.5, 0.8333, 0.4413], ["Ga", 0.5, 0.3333, 0.4413], ["Ga", 0.6667, 0.6667, 0.4413], ["Ga", 0.8333, 1.0, 0.4413], ["Ga", 0.6667, 0.1667, 0.4413], ["Ga", 0.8333, 0.5, 0.4413], ["Ga", 0.0, 0.8333, 0.4413], ["Ga", 1.0, 0.3333, 0.4413], ["N", 0.0, 0.5, 0.4274], ["N", 0.1667, 0.8333, 0.4274], ["N", 0.0, 0.0, 0.4274], ["N", 0.1667, 0.3333, 0.4274], ["N", 0.3333, 0.6667, 0.4274], ["N", 0.3333, 0.1667, 0.4274], ["N", 0.5, 0.5, 0.4274], ["N", 0.6667, 0.8333, 0.4274], ["N", 0.5, 0.0, 0.4274], ["N", 0.6667, 0.3333, 0.4274], ["N", 0.8333, 0.6667, 0.4274], ["N", 0.8333, 0.1667, 0.4274], ["Ga", 0.0, 0.5, 0.3847], ["Ga", 0.1667, 0.8333, 0.3847], ["Ga", 0.0, 0.0, 0.3847], ["Ga", 0.1667, 0.3333, 0.3847], ["Ga", 0.3333, 0.6667, 0.3847], ["Ga", 0.3333, 0.1667, 0.3847], ["Ga", 0.5, 0.5, 0.3847], ["Ga", 0.6667, 0.8333, 0.3847], ["Ga", 0.5, 0.0, 0.3847], ["Ga", 0.6667, 0.3333, 0.3847], ["Ga", 0.8333, 0.6667, 0.3847], ["Ga", 0.8333, 0.1667, 0.3847], ["N", 0.1667, 0.6667, 0.3708], ["N", 0.3333, 1.0, 0.3708], ["N", 0.1667, 0.1667, 0.3708], ["N", 0.3333, 0.5, 0.3708], ["N", 0.5, 0.8333, 0.3708], ["N", 0.5, 0.3333, 0.3708], ["N", 0.6667, 0.6667, 0.3708], ["N", 0.8333, 1.0, 0.3708], ["N", 0.6667, 0.1667, 0.3708], ["N", 0.8333, 0.5, 0.3708], ["N", 0.0, 0.8333, 0.3708], ["N", 1.0, 0.3333, 0.3708], ["H", 0.3333, 1.0, 0.3486], ["H", 0.1667, 0.1667, 0.3486], ["H", 0.3333, 0.5, 0.3486], ["H", 0.5, 0.8333, 0.3486], ["H", 0.6667, 0.6667, 0.3486], ["H", 0.6667, 0.1667, 0.3486], ["H", 0.8333, 0.5, 0.3486], ["H", 0.0, 0.8333, 0.3486], ["H", 1.0, 0.3333, 0.3486], ["Ga", 0.9983, 0.4986, 0.9981], ["Ga", 0.1585, 0.8269, 0.9982], ["Ga", 0.0034, 0.0026, 0.0019], ["Ga", 0.1647, 0.334, 0.9953], ["Ga", 0.3356, 0.6629, 0.0024], ["Ga", 0.3311, 0.1691, 0.0015], ["Ga", 0.4981, 0.4995, 0.0019], ["Ga", 0.6724, 0.8359, 0.0027], ["Ga", 0.4837, 0.9892, 0.002], ["Ga", 0.6633, 0.3323, 1.0], ["Ga", 0.8284, 0.665, 0.9989], ["Ga", 0.8339, 0.1631, 0.0004], ["N", 0.1664, 0.666, 0.013], ["N", 0.3214, 0.9967, 0.0142], ["N", 0.1683, 0.1726, 0.014], ["N", 0.3296, 0.4944, 0.0143], ["N", 0.5032, 0.8351, 0.0153], ["N", 0.4995, 0.3311, 0.0153], ["N", 0.6654, 0.6649, 0.0147], ["N", 0.8374, 0.0036, 0.0163], ["N", 0.6602, 0.1605, 0.0116], ["N", 0.8305, 0.4969, 0.0133], ["N", 0.9969, 0.8308, 0.0137], ["N", 0.9977, 0.3335, 0.0125], ["Ga", 0.166, 0.6666, 0.056], ["Ga", 0.3305, 0.9994, 0.0567], ["Ga", 0.167, 0.1688, 0.0562], ["Ga", 0.332, 0.4979, 0.0564], ["Ga", 0.5009, 0.8336, 0.0573], ["Ga", 0.5001, 0.333, 0.0571], ["Ga", 0.6671, 0.6661, 0.0568], ["Ga", 0.8343, 0.0009, 0.0576], ["Ga", 0.6663, 0.1661, 0.0559], ["Ga", 0.8333, 0.4998, 0.0559], ["Ga", 0.9996, 0.8328, 0.0562], ["Ga", 0.0008, 0.334, 0.0554], ["N", 0.0, 0.5, 0.0705], ["N", 0.1667, 0.8333, 0.0705], ["N", 0.0, 0.0, 0.0705], ["N", 0.1667, 0.3333, 0.0705], ["N", 0.3333, 0.6667, 0.0705], ["N", 0.3333, 0.1667, 0.0705], ["N", 0.5, 0.5, 0.0705], ["N", 0.6667, 0.8333, 0.0705], ["N", 0.5, 0.0, 0.0705], ["N", 0.6667, 0.3333, 0.0705], ["N", 0.8333, 0.6667, 0.0705], ["N", 0.8333, 0.1667, 0.0705], ["Ga", 0.0, 0.5, 0.1131], ["Ga", 0.1667, 0.8333, 0.1131], ["Ga", 0.0, 0.0, 0.1131], ["Ga", 0.1667, 0.3333, 0.1131], ["Ga", 0.3333, 0.6667, 0.1131], ["Ga", 0.3333, 0.1667, 0.1131], ["Ga", 0.5, 0.5, 0.1131], ["Ga", 0.6667, 0.8333, 0.1131], ["Ga", 0.5, 0.0, 0.1131], ["Ga", 0.6667, 0.3333, 0.1131], ["Ga", 0.8333, 0.6667, 0.1131], ["Ga", 0.8333, 0.1667, 0.1131], ["N", 0.1667, 0.6667, 0.127], ["N", 0.3333, 1.0, 0.127], ["N", 0.1667, 0.1667, 0.127], ["N", 0.3333, 0.5, 0.127], ["N", 0.5, 0.8333, 0.127], ["N", 0.5, 0.3333, 0.127], ["N", 0.6667, 0.6667, 0.127], ["N", 0.8333, 1.0, 0.127], ["N", 0.6667, 0.1667, 0.127], ["N", 0.8333, 0.5, 0.127], ["N", 0.0, 0.8333, 0.127], ["N", 1.0, 0.3333, 0.127], ["Ga", 0.1667, 0.6667, 0.1697], ["Ga", 0.3333, 1.0, 0.1697], ["Ga", 0.1667, 0.1667, 0.1697], ["Ga", 0.3333, 0.5, 0.1697], ["Ga", 0.5, 0.8333, 0.1697], ["Ga", 0.5, 0.3333, 0.1697], ["Ga", 0.6667, 0.6667, 0.1697], ["Ga", 0.8333, 1.0, 0.1697], ["Ga", 0.6667, 0.1667, 0.1697], ["Ga", 0.8333, 0.5, 0.1697], ["Ga", 0.0, 0.8333, 0.1697], ["Ga", 1.0, 0.3333, 0.1697], ["N", 0.0, 0.5, 0.1836], ["N", 0.1667, 0.8333, 0.1836], ["N", 0.0, 0.0, 0.1836], ["N", 0.1667, 0.3333, 0.1836], ["N", 0.3333, 0.6667, 0.1836], ["N", 0.3333, 0.1667, 0.1836], ["N", 0.5, 0.5, 0.1836], ["N", 0.6667, 0.8333, 0.1836], ["N", 0.5, 0.0, 0.1836], ["N", 0.6667, 0.3333, 0.1836], ["N", 0.8333, 0.6667, 0.1836], ["N", 0.8333, 0.1667, 0.1836], ["Ga", 0.0, 0.5, 0.2262], ["Ga", 0.1667, 0.8333, 0.2262], ["Ga", 0.0, 0.0, 0.2262], ["Ga", 0.1667, 0.3333, 0.2262], ["Ga", 0.3333, 0.6667, 0.2262], ["Ga", 0.3333, 0.1667, 0.2262], ["Ga", 0.5, 0.5, 0.2262], ["Ga", 0.6667, 0.8333, 0.2262], ["Ga", 0.5, 0.0, 0.2262], ["Ga", 0.6667, 0.3333, 0.2262], ["Ga", 0.8333, 0.6667, 0.2262], ["Ga", 0.8333, 0.1667, 0.2262], ["N", 0.1667, 0.6667, 0.2402], ["N", 0.3333, 1.0, 0.2402], ["N", 0.1667, 0.1667, 0.2402], ["N", 0.3333, 0.5, 0.2402], ["N", 0.5, 0.8333, 0.2402], ["N", 0.5, 0.3333, 0.2402], ["N", 0.6667, 0.6667, 0.2402], ["N", 0.8333, 1.0, 0.2402], ["N", 0.6667, 0.1667, 0.2402], ["N", 0.8333, 0.5, 0.2402], ["N", 0.0, 0.8333, 0.2402], ["N", 1.0, 0.3333, 0.2402], ["H", 0.3333, 1.0, 0.2624], ["H", 0.1667, 0.1667, 0.2624], ["H", 0.3333, 0.5, 0.2624], ["H", 0.5, 0.8333, 0.2624], ["H", 0.6667, 0.6667, 0.2624], ["H", 0.6667, 0.1667, 0.2624], ["H", 0.8333, 0.5, 0.2624], ["H", 0.0, 0.8333, 0.2624], ["H", 1.0, 0.3333, 0.2624], ["O", 0.481, 0.3461, 0.9145], ["O", 0.8254, 0.1264, 0.9599], ["O", 0.9786, 0.754, 0.7783], ["Y", 0.3698, 0.1743, 0.803], ["Si", 0.215, 0.0104, 0.8534], ["Y", 0.2553, 0.0, 0.9286], ["O", 0.5722, 0.1854, 0.7822], ["O", 0.1494, 0.6253, 0.6969], ["Si", 0.4597, 0.844, 0.7282], ["O", 0.0244, 0.539, 0.6479], ["O", 0.32, 0.8053, 0.8421], ["O", 0.6915, 0.7076, 0.8394], ["Si", 0.7848, 0.9442, 0.7266], ["Si", 0.8315, 0.2395, 0.8727], ["O", 0.3828, 0.0728, 0.844], ["O", 0.8798, 0.4756, 0.7901], ["O", 0.6967, 0.3664, 0.653], ["Si", 0.5275, 0.1401, 0.7486], ["O", 0.1133, 0.8549, 0.8393], ["O", 0.7242, 0.6641, 0.895], ["O", 0.2558, 0.3139, 0.8864], ["O", 0.9625, 0.6385, 0.9101], ["O", 0.8357, 0.6525, 0.6498], ["O", 0.351, 0.7087, 0.7464], ["Si", 0.1532, 0.7337, 0.8377], ["O", 0.9975, 0.6014, 0.7411], ["O", 0.9935, 0.5206, 0.958], ["Si", 0.3604, 0.6574, 0.8927], ["Si", 0.8269, 0.0085, 0.6618], ["Si", 0.7592, 0.5192, 0.67], ["O", 0.5174, 0.5648, 0.646], ["O", 0.9664, 0.0094, 0.6517], ["O", 0.4641, 0.9674, 0.7489], ["Y", 0.6324, 0.1216, 0.9342], ["O", 0.2211, 0.534, 0.8793], ["O", 0.3077, 0.7358, 0.9171], ["Si", 0.4183, 0.4199, 0.893], ["Si", 0.6568, 0.7747, 0.8117], ["Si", 0.1739, 0.645, 0.6616], ["O", 0.7517, 0.2128, 0.8418], ["O", 0.5168, 0.4797, 0.9629], ["O", 0.1171, 0.7995, 0.9563], ["Si", 0.1372, 0.5152, 0.7975], ["Y", 0.6226, 0.6275, 0.7372], ["Si", 0.2473, 0.2161, 0.6685], ["O", 0.3837, 0.4642, 0.7561], ["O", 0.3507, 0.3673, 0.8098], ["O", 0.2555, 0.9494, 0.7868], ["O", 0.8418, 0.6511, 0.9595], ["O", 0.0146, 0.032, 0.9624], ["O", 0.2987, 0.6274, 0.6495], ["O", 0.0495, 0.6126, 0.859], ["O", 0.9826, 0.3747, 0.7112], ["Y", 0.2367, 0.488, 0.7281], ["Y", 0.7805, 0.2514, 0.6877], ["O", 0.3864, 0.6833, 0.9646], ["O", 0.4381, 0.5646, 0.7026], ["Si", 0.8653, 0.0028, 0.9499], ["O", 0.8593, 0.0541, 0.7535], ["O", 0.4254, 0.5598, 0.9092], ["O", 0.7887, 0.5359, 0.8593], ["O", 0.8152, 0.0403, 0.6969], ["Y", 0.1351, 0.2765, 0.8418], ["Y", 0.8322, 0.27, 0.7988], ["O", 0.192, 0.1486, 0.7016], ["Si", 0.9199, 0.0228, 0.7842], ["Y", 0.5095, 0.984, 0.8666], ["Y", 0.115, 0.3699, 0.9133], ["Si", 0.4915, 0.5014, 0.6777], ["O", 0.1853, 0.1147, 0.8338], ["O", 0.0503, 0.4021, 0.8218], ["O", 0.2278, 0.8171, 0.6547], ["O", 0.6452, 0.5316, 0.6909], ["O", 0.3389, 0.0261, 0.6947], ["O", 0.145, 0.6667, 0.8043], ["Si", 0.3995, 0.5041, 0.7901], ["Y", 0.6536, 0.7627, 0.9215], ["O", 0.8769, 0.3904, 0.8894], ["O", 0.8418, 0.9672, 0.9165], ["O", 0.1783, 0.3014, 0.6535], ["O", 0.4017, 0.9393, 0.9631], ["O", 0.8146, 0.8195, 0.725], ["O", 0.5745, 0.8612, 0.8145], ["Si", 0.3742, 0.9362, 0.6729], ["O", 0.5694, 0.9013, 0.9347], ["O", 0.4968, 0.0275, 0.6506], ["O", 0.1834, 0.0031, 0.8873], ["O", 0.801, 0.8673, 0.794], ["O", 0.644, 0.2, 0.7238], ["O", 0.8283, 0.1525, 0.6498], ["O", 0.9447, 0.1439, 0.8064], ["O", 0.5031, 0.7829, 0.88], ["Si", 0.6824, 0.5972, 0.8639], ["O", 0.4071, 0.3332, 0.6767], ["O", 0.0658, 0.024, 0.778], ["O", 0.3895, 0.1625, 0.7426], ["O", 0.2593, 0.1076, 0.6467], ["O", 0.6224, 0.3051, 0.9586], ["O", 0.7439, 0.8536, 0.9658], ["Si", 0.2613, 0.0679, 0.7189], ["O", 0.5624, 0.6372, 0.79], ["Y", 0.3794, 0.824, 0.7933], ["Si", 0.9749, 0.6489, 0.9455], ["Si", 0.9932, 0.5259, 0.7118], ["O", 0.158, 0.35, 0.9566], ["O", 0.1059, 0.4459, 0.7661], ["Si", 0.8904, 0.5904, 0.7674], ["O", 0.6126, 0.8582, 0.7317], ["O", 0.5178, 0.4686, 0.8642], ["O", 0.3115, 0.5801, 0.8017], ["O", 0.3533, 0.1907, 0.9601], ["O", 0.8549, 0.4961, 0.6938], ["O", 0.1449, 0.9302, 0.7354], ["O", 0.4458, 0.0414, 0.9075], ["Si", 0.4952, 0.3371, 0.9493], ["Si", 0.9154, 0.5492, 0.8799], ["O", 0.6876, 0.8724, 0.6509], ["Si", 0.4101, 0.8129, 0.945], ["Si", 0.1078, 0.9045, 0.7703], ["O", 0.9755, 0.2352, 0.8753], ["O", 0.7106, 0.1204, 0.8926], ["O", 0.4238, 0.8516, 0.6945], ["O", 0.739, 0.5475, 0.7553]]}, "definitions": "The barrier for holes is the channel's valence edge less the insulator's, and that for electrons is the insulator's conduction edge less the channel's. By our own rule, the glass's valence edge passes over one filled level for every 20 anions, which in oxides usually puts it 0.2 to 0.7 eV under the highest, and with nitrogen can put it further. Its conduction edge passes over up to as many empty levels that are spread over fewer than ten atoms.", "notes_on_the_results": {"known_limit": "Against 12 measured cases on GaN and SiC, ten of this method's conduction edges were within about 0.8 eV, as often high as low. MgO's was about 3 eV too low, and that of an oxide of Al and Ti 1.5 eV too high. So a change in the barrier for electrons between insulators was no better than predicting none. "}, "run_times": ["r²SCAN and HSE06 on the channel's crystal (4 atoms): 11 s on 16 vCPUs (Intel Xeon).", "melt, quench and vibrations of the glass with PET-MAD, 6 runs (114 atoms): 1,018 to 1,078 s each on 4 vCPUs (Intel Xeon).", "r²SCAN relaxation of the glass in the DFT code, 6 runs (114 atoms): 362 to 572 s each on 16 vCPUs (AMD EPYC, Intel Xeon).", "levels of the glass in the DFT code, once with HSE06 and twice with dielectric-dependent PBE0, 6 runs (114 atoms): 192 to 746 s each on 16 vCPUs (AMD EPYC, Intel Xeon).", "melt and quench of the insulator on the channel with PET-MAD, 10 runs (291 atoms): 843 to 1,923 s each on 16 vCPUs (AMD EPYC, Intel Xeon).", "r²SCAN relaxation of the stack in the DFT code, 10 runs (381 atoms): 262 to 551 s each on 16 vCPUs (AMD EPYC, Intel Xeon)."]}